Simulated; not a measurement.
{"material": "amorphous SiO₂/largely crystalline HfO₂ with an oxide layer of La, at 3.6×10¹⁴ cations/cm²", "family": "thinner and thicker dipole layers between amorphous silica and largely crystalline hafnia", "design": {"dopant": "La", "codopant": null, "share": 50, "cations": 4}, "added_cations_1e14_per_cm2": {"La": 3.63}, "method": "Learned potentials made this structure. NEP89 quenched the two films, and PET-MAD relaxed them, and then, with every mass set to 25 u, melted the middle of the stack at 5000 K, held it at 3200 K for 4.5 ps, cooled it to 1400 K in 9 ps and then to 100 K, and relaxed it. r²SCAN at 500 eV (PAW, Γ point, dipole correction) then relaxed it for up to 12 steps, towards 0.12 eV/Å. Atoms tagged 0 stayed where the potentials put them, and those tagged 2 moved as one body. The undoped stacks' and crystalline oxides' values were calculated beforehand in the DFT code, with the same PAW files. A threshold shift is the vacuum step of a blank, which is the same stack with a layer of HfO₂, less this stack's. The blank's layer has as many cations as this one. What HSE06 adds to the blank is taken from a blank with eight. No cell was tested for whether bonds still join the silica to the hafnia.", "check_against_measurements": "At this dose the method failed its check. With La, Al and Y, mean shifts from the blank were 0.165 V off, where predicting no shift gives 0.166, though the three came out in the measured order. From the stack with no layer, which wasn't the check's zero, they were 0.05 V off. The measured values were interpolated or scaled from other doses, and the other elements and quantities are unchecked at this one. Measured with La alone, in other stacks: −55 mV for each 10¹⁴/cm² (Suarez-Segovia et al., IEEE Electron Device Letters), and −0.35 V from a cap of unknown dose (Sato et al., VLSI Symposium 2008).", "limits": "There is no silicon channel, gate metal or fixed charge, and the layer was put at the interface by hand. The potentials have no explicit long-range electrostatics. PET-MAD's energies favour large dipoles more than r²SCAN's do, so it probably exaggerates differences between layers. The slab's free faces can set its gap. The melt's height is fixed by an assumed volume for each oxide, which the added thickness mostly repeats.", "note": "This is one small glass. Its step scatters from glass to glass by 0.6 to 1.2 V, depending on the layer, so only the mean of many is a prediction. A state's shares are as the DFT code divides it among the atoms, and another division would give other shares.", "zero_of_the_shifts": "The blank only adds HfO₂ to HfO₂, which should shift nothing, yet its vacuum step lies 0.21 ± 0.05 V from that of the stack with no layer, for an unknown cause. So the zero of these shifts is unsure by about that much, and those from the blank were mostly more negative than the measured ones.", "threshold_shift_of_all_cells_V": {"mean": -0.358, "standard_error": 0.069, "cells": 128, "mean_from_the_stack_with_no_layer": -0.145}, "r2SCAN": {"vacuum_step_hafnia_less_silica_eV": -3.341, "slab_gap_eV": 2.495, "highest_filled_state_shares": {"Si": 0.05, "O": 0.95, "Hf": 0.0, "La": 0.0}, "lowest_empty_state_shares": {"Si": 0.0, "O": 0.39, "Hf": 0.61, "La": 0.0}, "threshold_shift_V": 2.109, "largest_force_left_eV_per_angstrom": 0.165, "dopants": {"La": {"effective_coordination_number": 4.64, "oxygen_bond_angstrom": 2.41, "share_of_its_oxygens_on_Si": 0.69, "share_of_its_oxygens_on_Hf": 0.5}}, "Si_O_Si_bridges": 42, "oxygens_on_one_Si": 13, "O_O_bonds": 0}, "structure_from_the_learned_potentials": {"cell_angstrom": [10.5, 10.5, 28.0], "elements": "Si Si O O Si O Si O Si Si O O O O O O Si O O Si O O Si O O O O O Si O O O O Si O O Si Si O O Si O Si Si O O Si Si O O O O O O Si O O O O O O O Si O O Si O Si Si O O Si O O O Hf Hf O Hf Hf O Hf Hf O O O O O O Hf O O O O O O O O O Hf Hf O O O Hf Hf O O O Hf O O O O Hf O Hf O O Hf Hf O Hf Hf Hf Hf O O O O O Hf O Hf O O O O O Hf O O O Hf O La O La La La O O O O", "tags": "1010111100011110001000011011000000011001111000111010100111000110000100011122122211121221221112212221211211121222212111221211212111222211212111221111111111", "positions_angstrom": [[9.252, 7.875, 15.035], [3.743, 7.962, 6.135], [8.418, 4.607, 14.717], [6.683, 7.696, 8.03], [0.284, 5.004, 10.932], [1.298, 8.013, 9.276], [7.015, 8.339, 10.748], [2.696, 5.606, 9.149], [7.82, 4.75, 7.188], [2.595, 2.684, 7.464], [5.491, 1.182, 6.301], [2.374, 10.246, 11.585], [3.872, 4.095, 13.189], [4.068, 0.897, 13.286], [6.358, 9.64, 10.015], [7.615, 5.301, 8.706], [2.109, 6.927, 8.444], [10.08, 1.79, 8.301], [6.159, 6.957, 10.404], [6.416, 6.373, 8.914], [4.412, 10.348, 8.263], [3.906, 3.559, 7.783], [4.159, 0.345, 6.727], [2.172, 5.958, 15.486], [6.785, 8.608, 12.346], [9.396, 4.462, 7.024], [2.652, 2.413, 11.676], [4.59, 0.914, 10.688], [6.806, 7.455, 6.418], [1.114, 6.364, 7.312], [6.284, 1.548, 8.798], [2.072, 2.208, 8.9], [2.573, 7.153, 5.283], [4.028, 4.717, 8.904], [5.128, 5.672, 8.251], [0.246, 3.748, 9.922], [10.109, 7.962, 9.686], [6.64, 1.864, 7.232], [7.368, 5.939, 6.162], [1.845, 4.973, 11.71], [0.726, 10.364, 11.501], [9.23, 9.499, 15.339], [8.302, 3.123, 15.33], [9.496, 8.738, 6.49], [3.752, 9.564, 5.835], [1.523, 3.654, 6.791], [3.433, 0.973, 11.792], [0.557, 2.233, 9.492], [4.212, 4.177, 10.452], [0.493, 5.216, 5.095], [4.904, 7.705, 14.096], [6.892, 3.44, 6.955], [8.21, 0.819, 17.137], [9.544, 8.254, 8.051], [1.056, 6.641, 5.72], [10.344, 6.346, 10.203], [8.492, 8.029, 10.283], [10.498, 9.096, 10.918], [3.296, 7.754, 7.699], [2.926, 1.389, 6.574], [8.011, 1.134, 6.835], [0.35, 0.078, 13.089], [3.181, 3.968, 11.716], [10.473, 7.84, 5.538], [5.292, 7.533, 5.802], [9.605, 1.288, 6.807], [10.063, 10.273, 6.425], [5.428, 0.32, 9.447], [0.107, 3.94, 6.087], [7.954, 8.522, 5.948], [10.096, 2.412, 5.698], [6.368, 8.378, 13.877], [1.75, 9.564, 15.534], [8.379, 3.58, 16.976], [1.864, 4.072, 21.088], [8.584, 0.571, 22.47], [0.236, 0.513, 14.95], [4.582, 7.577, 20.895], [3.337, 0.573, 22.48], [5.998, 2.323, 21.369], [6.465, 9.703, 14.827], [1.718, 9.538, 17.562], [1.497, 2.384, 17.329], [9.834, 4.075, 20.884], [0.406, 2.34, 19.146], [9.833, 0.574, 20.888], [4.633, 2.326, 22.846], [5.821, 9.384, 19.335], [4.583, 0.577, 20.892], [0.75, 5.823, 21.37], [0.393, 4.169, 17.103], [6.179, 7.889, 17.171], [8.28, 2.346, 19.135], [9.832, 7.574, 20.885], [1.863, 7.575, 21.09], [5.702, 0.542, 17.186], [9.881, 2.326, 22.844], [7.441, 9.324, 22.894], [7.44, 5.819, 22.899], [7.243, 9.625, 16.625], [5.998, 9.323, 21.372], [3.545, 6.153, 18.321], [5.666, 3.984, 17.182], [2.19, 2.323, 22.905], [9.731, 7.504, 18.625], [9.458, 0.553, 18.775], [2.774, 0.929, 18.008], [2.191, 9.324, 22.904], [0.487, 9.456, 19.234], [3.335, 7.573, 22.481], [7.112, 0.573, 21.078], [4.583, 4.081, 20.894], [1.863, 0.573, 21.092], [3.53, 9.027, 18.265], [0.75, 2.323, 21.373], [5.407, 2.31, 19.167], [6.857, 2.28, 17.598], [5.852, 5.824, 19.257], [9.882, 9.319, 22.844], [8.587, 7.57, 22.471], [9.547, 4.069, 18.759], [7.44, 2.321, 22.893], [4.521, 0.365, 18.799], [4.961, 7.618, 18.74], [0.749, 9.322, 21.373], [1.795, 5.704, 17.42], [7.113, 4.073, 21.079], [0.542, 5.713, 19.211], [9.563, 2.226, 14.881], [10.474, 7.227, 14.24], [7.11, 7.571, 21.086], [3.335, 4.073, 22.481], [9.882, 5.82, 22.841], [8.586, 4.07, 22.469], [8.54, 5.82, 18.614], [1.022, 7.614, 17.526], [4.632, 5.824, 22.856], [7.676, 7.48, 14.549], [2.19, 5.824, 22.901], [4.545, 4.314, 18.769], [0.298, 0.596, 17.179], [9.885, 4.707, 12.23], [4.634, 9.326, 22.85], [5.996, 5.821, 21.377], [0.333, 1.21, 10.707], [0.257, 4.721, 14.149], [9.116, 7.247, 16.569], [2.614, 7.813, 14.197], [4.338, 2.5, 14.68], [7.213, 5.821, 16.504], [8.56, 9.181, 18.427], [6.824, 2.457, 15.356], [2.891, 3.777, 17.744], [1.762, 2.01, 15.379]]}, "structure_after_r2SCAN": {"cell_angstrom": [10.5, 10.5, 28.0], "elements": "Si Si O O Si O Si O Si Si O O O O O O Si O O Si O O Si O O O O O Si O O O O Si O O Si Si O O Si O Si Si O O Si Si O O O O O O Si O O O O O O O Si O O Si O Si Si O O Si O O O Hf Hf O Hf Hf O Hf Hf O O O O O O Hf O O O O O O O O O Hf Hf O O O Hf Hf O O O Hf O O O O Hf O Hf O O Hf Hf O Hf Hf Hf Hf O O O O O Hf O Hf O O O O O Hf O O O Hf O La O La La La O O O O", "tags": "1010111100011110001000011011000000011001111000111010100111000110000100011122122211121221221112212221211211121222212111221211212111222211212111221111111111", "positions_angstrom": [[9.225, 8.375, 14.827], [3.743, 7.962, 6.135], [8.355, 5.101, 14.472], [6.683, 7.696, 8.03], [0.344, 4.995, 10.881], [1.315, 8.03, 9.283], [7.052, 8.361, 10.65], [2.705, 5.616, 9.168], [7.82, 4.75, 7.188], [2.595, 2.684, 7.464], [5.491, 1.182, 6.301], [2.287, 10.189, 11.341], [4.05, 4.042, 13.125], [3.827, 0.444, 13.234], [6.501, 9.636, 9.814], [7.615, 5.301, 8.706], [2.109, 6.927, 8.444], [10.08, 1.79, 8.301], [6.144, 6.995, 10.396], [6.416, 6.373, 8.914], [4.412, 10.348, 8.263], [3.906, 3.559, 7.783], [4.159, 0.345, 6.727], [2.087, 6.614, 15.235], [6.773, 8.868, 12.185], [9.396, 4.462, 7.024], [2.817, 2.32, 11.74], [4.683, 0.747, 10.734], [6.806, 7.455, 6.418], [1.114, 6.364, 7.312], [6.284, 1.548, 8.798], [2.072, 2.208, 8.9], [2.573, 7.153, 5.283], [4.028, 4.717, 8.904], [5.128, 5.672, 8.251], [0.256, 3.848, 9.768], [10.116, 7.977, 9.65], [6.64, 1.864, 7.232], [7.368, 5.939, 6.162], [1.896, 4.854, 11.685], [0.649, 10.473, 11.369], [9.178, 9.991, 15.178], [8.275, 3.602, 15.047], [9.496, 8.738, 6.49], [3.752, 9.564, 5.835], [1.523, 3.654, 6.791], [3.417, 0.809, 11.694], [0.549, 2.315, 9.44], [4.248, 4.128, 10.422], [0.493, 5.216, 5.095], [4.867, 8.161, 13.975], [6.892, 3.44, 6.955], [8.124, 1.31, 16.928], [9.544, 8.254, 8.051], [1.056, 6.641, 5.72], [10.44, 6.403, 10.283], [8.516, 7.911, 10.293], [10.361, 9.295, 10.719], [3.296, 7.754, 7.699], [2.926, 1.389, 6.574], [8.011, 1.134, 6.835], [0.431, 0.168, 12.992], [3.263, 3.915, 11.706], [10.473, 7.84, 5.538], [5.292, 7.533, 5.802], [9.605, 1.288, 6.807], [10.063, 10.273, 6.425], [5.48, 0.281, 9.398], [0.107, 3.94, 6.087], [7.954, 8.522, 5.948], [10.096, 2.412, 5.698], [6.291, 8.859, 13.697], [1.716, 10.075, 15.394], [8.367, 4.054, 16.7], [1.768, 4.621, 20.83], [8.488, 1.12, 22.212], [0.223, 0.993, 14.738], [4.487, 8.126, 20.637], [3.241, 1.122, 22.222], [5.902, 2.871, 21.111], [6.378, 10.279, 14.528], [1.674, 10.069, 17.391], [1.464, 2.92, 17.067], [9.739, 4.624, 20.626], [0.354, 2.878, 18.881], [9.738, 1.123, 20.63], [4.537, 2.875, 22.588], [5.782, 9.945, 19.076], [4.487, 1.126, 20.634], [0.655, 6.372, 21.112], [0.371, 4.702, 16.789], [6.161, 8.426, 16.923], [8.227, 2.887, 18.892], [9.736, 8.123, 20.627], [1.768, 8.124, 20.832], [5.595, 1.107, 16.872], [9.786, 2.874, 22.586], [7.346, 9.873, 22.636], [7.345, 6.368, 22.641], [7.213, 10.129, 16.336], [5.902, 9.872, 21.114], [3.557, 6.702, 17.968], [5.663, 4.52, 16.964], [2.095, 2.872, 22.647], [9.671, 7.979, 18.353], [9.399, 1.071, 18.516], [2.713, 1.466, 17.795], [2.096, 9.873, 22.646], [0.412, 10.035, 19.016], [3.24, 8.122, 22.224], [7.017, 1.122, 20.82], [4.487, 4.629, 20.636], [1.767, 1.122, 20.834], [3.49, 9.574, 18.057], [0.655, 2.872, 21.115], [5.368, 2.842, 18.928], [6.816, 2.813, 17.356], [5.785, 6.379, 19.026], [9.787, 9.868, 22.586], [8.491, 8.118, 22.213], [9.513, 4.593, 18.476], [7.344, 2.87, 22.635], [4.475, 0.912, 18.53], [4.927, 8.163, 18.467], [0.654, 9.871, 21.115], [1.782, 6.264, 17.115], [7.018, 4.622, 20.821], [0.47, 6.219, 18.956], [9.522, 2.666, 14.636], [10.361, 7.758, 13.915], [7.014, 8.12, 20.828], [3.24, 4.622, 22.223], [9.786, 6.369, 22.583], [8.49, 4.619, 22.211], [8.468, 6.312, 18.351], [1.005, 8.154, 17.387], [4.537, 6.373, 22.598], [7.595, 8.063, 14.481], [2.094, 6.373, 22.643], [4.501, 4.862, 18.498], [0.233, 1.129, 16.932], [9.935, 4.666, 12.162], [4.539, 9.874, 22.592], [5.9, 6.37, 21.119], [0.333, 1.416, 10.752], [0.26, 5.29, 14.004], [9.184, 7.64, 16.31], [2.608, 8.624, 13.782], [4.468, 2.293, 14.409], [7.15, 6.301, 16.223], [8.538, 9.668, 18.125], [6.809, 2.906, 15.114], [2.82, 4.32, 17.562], [1.757, 2.428, 15.146]]}, "run_times": ["melt and quench of 2 cells with the learned potential PET-MAD, 64 runs (154 atoms): 1,943 to 4,357 s each on 4 vCPUs (AMD EPYC, Intel Xeon).", "r²SCAN relaxation, 128 runs (154 atoms): 103 to 865 s each on 16 vCPUs (AMD EPYC, Intel Xeon).", "HSE06 single point, 4 runs (154 atoms): 361 to 417 s each on 16 vCPUs (AMD EPYC)."]}